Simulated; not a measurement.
{"formula": "PtSnS", "space_group": "Pca2_1", "property": "Seebeck coefficient against doping and temperature", "of": {"carriers": "holes"}, "method": {"name": "Boltzmann equation at a constant relaxation time, on HSE06's bands with spin–orbit coupling, as our own script fitted them to its levels and r²SCAN's", "program": "The DFT code and BoltzTraP2 26.3.1", "known_error": "In our tests on 16 doped crystals with gaps under 1 eV in r²SCAN, it missed 66 measured coefficients by 20 μV/K in the median, and nine in ten by under 70."}, "notes": ["BoltzTraP2 interpolated the bands from 499 k-points that symmetry leaves distinct, and misses further points near the edges by about 1 meV.", "Each mass is that of one parabolic band with as many holes and the same conductivity or Seebeck coefficient. Those are of the holes alone, and count the undoped crystal's own among them.", "The values without an axis are for grains of all orientations side by side.", "While one sign of carrier conducts, the coefficient depends on how the relaxation time changes with energy, and not on its length. The second set of values has scattering in proportion to the density of states, which in doped crystals missed measurements by more, nearly always falling short, and sometimes had the wrong sign.", "The highest power factor is sought among the dopings of 10¹⁷ to 10²¹ per cm³ that give the coefficient the carriers' own sign, and leave the Fermi level within 0.5 eV of the gap.", "Doping only moves the Fermi level in the static crystal's bands, which is crude at 10²¹ per cm³. Phonon drag and polarons are left out, and whether the crystal can be so doped or so heated isn't calculated."], "caution": "Some of these results are doubtful; see the notes after them.", "values": {"net_doping_per_cm3": [1e+18, 1e+19, 1e+20, 1e+21], "seebeck_coefficient_microvolt_per_K": {"300 K": [537, 345, 181, 59], "600 K": [661, 464, 273, 104], "900 K": [621, 514, 319, 134]}, "seebeck_coefficient_with_scattering_by_density_of_states_microvolt_per_K": {"300 K": [407, 219, 87, 40], "600 K": [554, 358, 182, 65], "900 K": [368, 431, 245, 89]}, "seebeck_coefficient_by_axis_microvolt_per_K": {"a": {"300 K": [549, 357, 193, 64], "600 K": [676, 479, 287, 120], "900 K": [582, 534, 340, 157]}, "b": {"300 K": [538, 346, 181, 55], "600 K": [656, 459, 267, 94], "900 K": [654, 505, 309, 120]}, "c": {"300 K": [527, 336, 175, 66], "600 K": [662, 465, 275, 114], "900 K": [579, 521, 327, 145]}}, "conductivity_over_relaxation_time_1e18_per_ohm_m_s": {"300 K": [0.054, 0.53, 5.1, 44], "600 K": [0.048, 0.48, 4.7, 41], "900 K": [0.046, 0.42, 4.2, 37]}, "conductivity_over_relaxation_time_by_axis_1e18_per_ohm_m_s": {"a": {"300 K": [0.024, 0.24, 2.5, 24], "600 K": [0.024, 0.24, 2.4, 23], "900 K": [0.027, 0.23, 2.3, 22]}, "b": {"300 K": [0.095, 0.95, 9.2, 76], "600 K": [0.083, 0.83, 8.1, 68], "900 K": [0.076, 0.72, 7.0, 59]}, "c": {"300 K": [0.042, 0.41, 3.8, 32], "600 K": [0.035, 0.35, 3.4, 31], "900 K": [0.036, 0.32, 3.2, 29]}}, "undoped_seebeck_coefficient_microvolt_per_K": {"600 K": -303, "900 K": -176}, "undoped_seebeck_coefficient_with_scattering_by_density_of_states_microvolt_per_K": {"600 K": -724, "900 K": -462}, "undoped_seebeck_coefficient_by_axis_microvolt_per_K": {"a": {"600 K": -578, "900 K": -353}, "b": {"600 K": 97, "900 K": 86}, "c": {"600 K": -522, "900 K": -334}}, "undoped_conductivity_over_relaxation_time_1e18_per_ohm_m_s": {"600 K": 0.00038, "900 K": 0.022}, "undoped_conductivity_over_relaxation_time_by_axis_1e18_per_ohm_m_s": {"a": {"600 K": 0.0003, "900 K": 0.018}, "b": {"600 K": 0.00043, "900 K": 0.026}, "c": {"600 K": 0.0004, "900 K": 0.023}}, "undoped_carriers_of_each_sign_per_cm3": {"600 K": 2700000000000000.0, "900 K": 1.9e+17}, "fermi_level_below_the_valence_band_top_eV": {"300 K": [-0.08, -0.02, 0.06, 0.2], "600 K": [-0.24, -0.12, 0.01, 0.19], "900 K": [-0.43, -0.25, -0.07, 0.16]}, "conductivity_mass_in_electron_masses": {"300 K": [0.52, 0.53, 0.55, 0.64], "600 K": [0.59, 0.59, 0.6, 0.69], "900 K": [0.67, 0.67, 0.68, 0.77]}, "seebeck_mass_in_electron_masses": {"300 K": [1.4, 1.5, 1.8, 2.0], "600 K": [1.8, 1.8, 1.9, 1.9], "900 K": [1.8, 1.8, 1.8, 1.7]}, "highest_power_factor_over_relaxation_time_1e10_W_per_m_K2_s": {"300 K": 21, "600 K": 50, "900 K": 70}, "doping_at_that_power_factor_per_cm3": {"300 K": 4e+20, "600 K": 5e+20, "900 K": 6e+20}, "seebeck_coefficient_at_that_power_factor_microvolt_per_K": {"300 K": 110, "600 K": 154, "900 K": 170}, "gap_of_these_bands_eV": 1.03}, "structure": {"cell": {"a": 6.165, "b": 6.174, "c": 6.144}, "sites": [["Pt", "4a", 0.0072, 0.2359, 0], ["Sn", "4a", 0.1163, 0.6334, 0.1131], ["S", "4a", 0.1196, 0.1277, 0.3787]], "relaxed_in": "r²SCAN", "starting_structure": "a calculated one from the Open Quantum Materials Database"}, "ground_state": {"method": "r²SCAN", "program": "dft", "energy_above_hull_meV_per_atom": 0, "magnetic_order": "none"}, "notes_on_the_results": {"notes": ["The bands are r²SCAN's, corrected by a fit to HSE06's own levels at 50 k-points. Near the edges the fit misses a point that is left out of it by about 6 meV, on average.", "The bands have a gap of 1.03 eV, against a gap of 0.78 eV in r²SCAN with spin–orbit coupling.", "Within 0.3 eV of their top, the valence bands have maxima at a point near k = (0, 0.22, 0) (2 valleys, with one spin), at a point near k = (0.3, 0.3, 0) (4 valleys, with one spin, 0.03 eV lower), at a point near k = (0.32, 0.33, 0) (4 valleys, with one spin, 0.07 eV lower), at a point near k = (0, 0.22, 0) (2 valleys, with one spin, 0.07 eV lower) and further off at other points. Here k is in the reciprocal axes of the conventional cell. Valleys with a barrier of under 15 meV between them count as one. Where the coupling parts the spins, a valley that is named for a point may lie beside it.", "The undoped crystal's own electrons and holes change the coefficient by 10 μV/K or more up to 10¹⁸ per cm³ at 900 K, and the second set's often at heavier doping and lower temperature too. Those values hang on the gap, and on giving electrons and holes the same relaxation time.", "The undoped values hang on the gap, and the coefficient above all on the assumption that electrons and holes have the same relaxation time. At 600 K they hold only for a perfect crystal, since a real one's defects can outnumber so few carriers. At 600 K the coefficient can be tens of μV/K off, since the sums count no state over 18 kT from the Fermi level. At 300 K the gap is too wide for the sums to give them.", "The remaining notes are on the crystal's structure and ground state.", "At its size, the gap in r²SCAN is typically 20 to 40% too narrow, by our tests, and can be under half the real one."]}, "run_times": {"this_property": ["r²SCAN+SOC single point with band energies, 11 runs (12 atoms, 96 k-points): from 26 s (bands at 8 k-points) to 66 s (bands at 87 k-points) on 16 vCPUs (AMD EPYC), summing to 9.0 min.", "Gaussian-process model of a hybrid's correction to the bands, 4 runs: 3 to 4 s each on 4 vCPUs (AMD EPYC), summing to 13 s.", "HSE06+SOC single point with band energies, 4 runs (12 atoms, 3×3×3 k-mesh, light settings): from 2.1 min to 2.6 min (both of those: bands at 9 k-points) on 32 vCPUs (AMD EPYC), summing to 9.3 min.", "BoltzTraP2, band interpolation and Boltzmann transport (12 atoms, 20 bands, 499 irreducible k-points): 18 s on 4 vCPUs (AMD EPYC).", "BoltzTraP2, band interpolation and search for valleys (12 atoms, 20 bands, 499 irreducible k-points): 14 s on 4 vCPUs (AMD EPYC).", "Together these used 7.4 vCPU-hours."]}}